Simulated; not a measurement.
{"formula": "Ni2CuAl", "space_group": "I4/mmm", "property": "optical response and colour of a metal", "method": {"name": "r²SCAN", "program": "dft", "known_error": "In our tests on 21 metals, its reflectance near 633 nm missed the measured one by 4 percentage points in the median, but by 19 to 28 in copper, TiN and AuAl₂, and in an earlier test by 38 in VN."}, "notes": ["The spectrum is that of independent particles, without local fields or spin–orbit coupling. The free electrons' damping isn't calculated, but taken as 0.1 eV. The transitions between bands are smeared by 0.1 eV, and their lifetimes, which would smooth peaks and dips, are left out.", "A reflectance is a flat surface's at normal incidence, and the colour is that of its mirror reflection in daylight. They and ε are means over polarisations. The film is free-standing and has that mean ε, and the sunlight is AM1.5G. The sphere is far smaller than the wavelength, and a value for a range is a mean over photon energy.", "r²SCAN puts the filled d bands of Cu too high, so any transitions from them begin too low, in a true metal by some tenths of an eV.", "The lowest plasmon is taken as the first energy at which ε₁ rises through zero with an ε₂ under 2, or under 5 if that zero is sharp. The strongest peak of energy loss can lie far higher. Over 8 eV ε₁ often grazes zero, so the plasmon can be many eV wide, and another zero could have counted. Its energy hasn't been tested against measurement."], "values": {"unscreened_plasma_energy_of_free_electrons_eV": 6.16, "least_unscreened_plasma_energy_over_polarisations_eV": 5.11, "polarisation_of_plasmon_and_onset": "along c", "lowest_plasmon_eV": 16.85, "interband_onset_eV": null, "reflectance_percent": {"450 nm": 51, "550 nm": 56, "633 nm": 62, "650 nm": 63}, "permittivity_at_633_nm": {"ε1": -8.1, "ε2": 15}, "interband_ε2": {"0.5 eV": 34, "0.75 eV": 25, "1 eV": 26, "1.25 eV": 25, "1.5 eV": 23, "2 eV": 14, "3 eV": 9.0, "5 eV": 8.7}, "plasmonic_quality_−ε1/ε2_at_633_nm": 0.54, "colour_CIELAB": {"L*": 80, "a*": 2, "b*": 5, "C*": 6}, "sunlight_absorbed_by_an_opaque_piece_percent": 36, "daylight_through_a_10_nm_film_percent": 32, "width_of_hyperbolic_range_eV": 0.0, "absorption_of_a_small_sphere_in_water_um2_per_um3": {"400 to 700 nm": 22, "700 to 1350 nm": 4.8}, "mean_interband_ε2_from_800_to_2500_nm": 25}, "structure": {"cell": {"a": 3.734, "c": 6.455}, "sites": [["Ni", "4d", 0, 0.5, 0.25], ["Cu", "2a", 0, 0, 0], ["Al", "2b", 0, 0, 0.5]], "relaxed_in": "r²SCAN", "starting_structure": "a calculated one from the Alexandria database"}, "ground_state": {"method": "r²SCAN", "program": "dft", "energy_above_hull_meV_per_atom": 8, "magnetic_order": "none"}, "notes_on_the_results": {"notes": ["The free electrons' plasma energy is 6.16 eV (5.1 across c and 7.8 along c). The plasmon is given for light polarised along c, where the crystal conducts best. That polarisation's ε₁ first rises through zero at 3.78 eV, but with an ε₂ of 6.9 that is too damped to count as a plasmon. The lowest zero that is sharp, or has little loss, is the plasmon at 16.85 eV.", "Up to 8 eV, the mean ε₂ of the transitions between bands has local peaks of 35 at 0.4 eV and 9.0 at 5.1 eV. For light polarised along c, the ε₂ of the transitions between bands is already over 1 at 0.3 eV, the lowest energy that is looked at, so no onset is given. A clear window, in which it stays under 1 just above the plasmon, is looked for only where the plasmon lies under 5 eV.", "At 633 nm, depending on the polarisation, it reflects 59% across c and 68% along c, a contrast of 9 points.", "The absorption of a small sphere of it in water has no strong, clear peak between 0.5 and 5 eV, but rises to 45 μm² per μm³ by 5 eV. The sphere's plasmon needs ε₁ near −3.5 and a small ε₂.", "From 3.88 eV to 4.61 eV, ε₁ is negative for one polarisation and positive for another, and that is the widest of several such stretches. But to count as hyperbolic it has to be larger in size than ε₂ in both, and no such range is 0.05 eV wide. Within that stretch it comes nearest at 4.24 eV, where ε is 1.3 + 6.8i across c and −0.77 + 6.9i along c.", "The remaining notes are on the crystal's structure and ground state.", "The crystal lies 8 meV per atom above another structure of this formula, one built by analogy with a form of Pt₂CuAl, in space group P4/mmm."]}, "run_times": {"this_property": ["r²SCAN single point with independent-particle optics (4 atoms, 12×12×12 k-mesh, 57 bands, k·p interpolation between the k-points): 58 s on 4 vCPUs (AMD EPYC)."]}}